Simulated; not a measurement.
{"formula": "ScMg4Zr2", "space_group": "I4/mmm", "property": "relaxed structure and formation energy", "method": {"name": "r²SCAN", "program": "dft", "known_error": "On alloys and other crystals with few anions or none in our tests, it missed measured formation enthalpies by 0.05 eV per atom and volumes by 1.5% on average. Its competing phases and elements may have used any of our builds. Put on one zero, their energies agreed within 0.13 meV per atom in nine of ten, but about one magnetic run in fifty ended in another state."}, "notes": ["A learned potential took the relaxation's first steps, and DFT finished it. No distortion of lower symmetry was looked for, except any that an order of spins or orbitals brings, so the crystal may be unstable against one.", "The hull is built from a list of measured and predicted phases of these elements, in the same method. Most of those were relaxed by a learned potential and then loosely by DFT, which in a few left the potential's cell as it was.", "In our tests the cohesive energies of 22 transition metals missed by 0.4 eV per atom on average, and a compound carries its elements' errors in proportion.", "The states at the Fermi level are averaged over about 0.1 eV.", "A label such as Mg1 counts that element's sites, in the structure's order.", "The formation energy is relative to hcp Sc (ferromagnetic in r²SCAN, unlike the real metal; the moments lower that metal by about 40 meV per Sc atom), hcp Mg and ω-Zr (lower in r²SCAN than its usual form).", "Our list of phases has no other structure of this formula, so none was compared.", "r²SCAN can give a metal moments that are too large, or that the real one lacks, and can choose the wrong order."], "caution": "Some of these results are doubtful; see the notes after them.", "structure": {"cell": {"a": 3.185, "c": 31.51}, "sites": [["Sc", "2a", 0, 0, 0], ["Mg", "4e", 0, 0, 0.1404], ["Mg", "4e", 0, 0, 0.4285], ["Zr", "4e", 0, 0, 0.2853]], "relaxed_in": "r²SCAN", "before_relaxation": {"source": "a calculated one from the Alexandria database", "space_group": "C2/m", "cell": {"a": 3.078, "b": 36.597, "c": 3.071, "beta": 111.31}, "sites": [["Sc", "2a", 0, 0, 0], ["Mg", "4g", 0, 0.1425, 0], ["Mg", "4h", 0, 0.4287, 0.5], ["Zr", "4h", 0, 0.2857, 0.5]]}}, "values": {"formation_energy_eV_per_atom": -0.024, "energy_above_hull_meV_per_atom": 15, "cohesive_energy_eV_per_atom": 3.2, "band_gap_eV": 0.0, "states_at_fermi_level_per_eV_per_atom": 0.79, "unenhanced_sommerfeld_coefficient_mJ_per_K2_per_mol_of_atoms": 1.87, "density_g_per_cm3": 3.37, "volume_Å3_per_atom": 22.83, "magnetic_order": "ferromagnetic", "kind_of_order_is_decided_in_this_method": false, "net_moment_μB_per_formula_unit": 0.58, "dimensions_of_bonding": 3, "is_polar": false, "nearest_neighbours_Å": {"Mg–Mg": 3.13, "Zr–Zr": 3.16, "Sc–Sc": 3.19}, "neighbours": {"Sc": "4 Sc at 3.19 Å and 8 Mg at 3.19 Å [cuboctahedron]", "Mg1": "8 Mg (4 at 3.13 and 4 at 3.19 Å) and 4 Zr at 3.25 Å [cuboctahedron]", "Mg2": "8 Mg (4 at 3.13 and 4 at 3.19 Å) and 4 Sc at 3.19 Å [cuboctahedron]", "Zr": "8 Zr (4 at 3.16 and 4 at 3.19 Å) and 4 Mg at 3.25 Å [cuboctahedron]"}, "lowest_mixture_of_other_formulas": [{"formula": "ScMg2Zr", "space_group": "P4mm", "share_of_atoms": 0.571, "formation_energy_eV_per_atom": -0.057, "structure_is_from": "Alexandria"}, {"formula": "MgZr", "space_group": "P4/nmm", "share_of_atoms": 0.286, "formation_energy_eV_per_atom": -0.023, "structure_is_from": "OQMD"}, {"formula": "Mg", "share_of_atoms": 0.143}], "energy_above_that_mixture_meV_per_atom": 15}, "notes_on_the_results": {"notes": ["A rougher run with slight opposed spins ended close enough in energy to parallel spins that those may not be the lowest, so the kind of order isn't decided.", "The crystal's relaxation began in space group C2/m with 7 atoms in the primitive cell, and ended within 0.03 Å of the higher symmetry of space group I4/mmm."]}, "run_times": {"relaxation_and_ground_state": ["The learned potential PET-MAD, first guess at the structure, which DFT may not use (7 atoms): 15 s on 4 vCPUs (AMD EPYC).", "r²SCAN single point, 7 runs (7 atoms): from 19 s to 68 s (both of those: 216 k-points, spin-polarised, light settings) on 4 vCPUs (Intel Xeon), summing to 4.1 min.", "r²SCAN single point, 28 runs (spin-polarised): from 8 s (7 atoms, 288 k-points, light settings) to 64 s (7 atoms, 648 k-points) on 16 vCPUs, summing to 11 min.", "r²SCAN relaxation, 10 runs (spin-polarised): from 25 s (7 atoms, 512 k-points, 5 steps) to 5.5 min (14 atoms, 120 k-points, 20 steps) on 16 vCPUs, summing to 16 min.", "r²SCAN single point with band energies (7 atoms, 624 k-points, bands at 724 k-points, spin-polarised): 40 s on 16 vCPUs (AMD EPYC).", "Together these used 7.7 vCPU-hours."]}}